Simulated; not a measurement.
{"formula": "SmAgAs2", "space_group": "P4/nmm", "property": "surface energy and work function", "of": {"face": "(1 0 0)", "termination": "SmAgAs2, with SmAgAs2 at 2.00 Å beneath it as cut"}, "method": {"name": "r²SCAN on a slab", "program": "our DFT code", "known_error": "In our r²SCAN tests, work functions were 0.2 eV too low on average and up to 0.7 (37 faces of 16 crystals), and five elements' mean surface energies within 21% of measurement; compounds' are untested."}, "notes": ["The surface stress is rough: in our test on one face of a metal, it went from 0.8 to 1.9 N/m with the mesh and the thickness.", "The slab is bare and stoichiometric. A learned potential (PET-OMat) chose its cut and starting positions, from which r²SCAN relaxed it, with its middle held. A reconstruction may have been missed, and no other thickness was tried.", "The remaining notes are on the crystal's structure and ground state.", "A real form can lie above another if it is made at high pressure or temperature. DFT can also misrank two forms, as r²SCAN puts rutile above anatase, and hcp Co above bcc.", "Sm is calculated as trivalent, with its 4f electrons held in the core, so their moment and levels are left out. Its PAW file is pslibrary's, regenerated with an added f projector that was set by agreement with VASP."], "caution": "The crystal's structure or ground state is in some doubt; see the notes after the results.", "values": {"surface_energy_J_per_m2": 1.22, "work_function_eV": 4.01, "tensile_surface_stress_averaged_over_directions_N_per_m": 0.5, "outer_atoms_move_out_from_slab_middle_A": {"Sm": -0.24, "Ag": -0.02, "As": {"least": -0.15, "greatest": 0.25}}}, "structure": {"origin_choice": 2, "cell": {"a": 4.001, "c": 10.571}, "sites": [["Sm", "2c", 0.25, 0.25, 0.2742], ["Ag", "2a", 0.75, 0.25, 0], ["As", "2b", 0.75, 0.25, 0.5], ["As", "2c", 0.25, 0.25, 0.8201]], "relaxed_in": "r²SCAN", "starting_structure": "a calculated one from the Materials Project", "slab": {"atoms": 24, "thickness_A": 12.0, "surface_cell": {"a": 4.0, "b": 10.57, "gamma": 90.0}}}, "ground_state": {"method": "r²SCAN", "program": "our DFT code", "energy_above_hull_meV_per_atom": 14, "magnetic_order_without_4f_moments": "none"}, "notes_on_the_results": {"notes": ["The cut breaks 14.2 Sm–As (3.00 to 3.11 Å), 4.7 Ag–Ag (2.83 Å), 4.7 Ag–As (2.76 Å), 4.7 As–As (2.83 Å) and 4.7 Sm–Ag (3.52 Å) bonds per nm², for the two new faces together.", "The remaining notes are on the crystal's structure and ground state.", "Another structure of this formula, one from the Materials Project in space group Pnma, lies 9 meV per atom below the crystal."]}, "run_times": {"this_property": ["The learned potential PET-OMat, first guess at the structure, which DFT may not use (8 atoms): 8 s on 4 vCPUs (Intel Xeon).", "The learned potential PET-OMat, screening and relaxations of candidate slabs, 3 runs (at most 112 atoms): from 25 s (1 face) to 3.0 min (12 faces) on 16 vCPUs (AMD EPYC), summing to 3.9 min.", "Our DFT code, r²SCAN relaxation in a fixed cell, 3 runs (cell with vacuum): from 28 s (16 atoms, 45 k-points, 6 steps) to 92 s (24 atoms, 36 k-points, 6 steps) on 16 vCPUs, summing to 3.1 min.", "Our DFT code, r²SCAN relaxation in a fixed cell (8 atoms, 81 k-points, cell with vacuum, 4 steps): 30 s on 4 vCPUs (Intel Xeon).", "Our DFT code, r²SCAN single point, 4 runs: from 20 s (16 atoms, 686 k-points) to 77 s (40 atoms, 50 k-points, cell with vacuum) on 16 vCPUs, summing to 2.8 min.", "Our DFT code, r²SCAN single point, 4 runs (8 atoms): from 33 s (1,372 k-points) to 2.5 min (1,300 k-points) on 4 vCPUs (Intel Xeon), summing to 4.7 min.", "Together these used 3.0 vCPU-hours.", "These runs were for 4 cuts of its faces together."]}}